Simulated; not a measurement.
{"film": "amorphous InGaZnO₄", "defect": "an oxygen vacancy", "method": "Plane-wave PAW DFT in VASP 6.6.1, with the potentials In_d, Ga_d_GW, Zn, O and H, at 450 eV, in a periodic amorphous cell of about 72 metal atoms, made self-consistent at the one k-point (¼, ¼, ¼). Each run begins with a rough one in PBEsol, which in a charged cell gives a BRMIX warning, as it starts from neutral atoms. Every run is a single point at a structure that r²SCAN relaxed in our DFT code, in a cell that a learned potential had quenched. A defect's structure is a minimum from a search about one site. It needn't be the lowest there, nor its charge the stable one. The cell has one defect for about 100 O, and a uniform background cancels any charge. Its O are matched to the perfect film's by the least movement, which also names any vacant site, and a distance from the defect is from the nearest of that site and its H. r²SCAN and LAK are meta-GGAs, and HSE06 is a screened hybrid. A quadrupole coupling, as NMR sees it, is C_Q = eQV_zz/h, where V_zz is the largest principal value in size of the electric field gradient at the nucleus, with the atoms at rest and no spin. η is that tensor's asymmetry, from 0 to 1, and near 1 the sign of C_Q means little. Q is 2.85783 for ²H, −25.58 for ¹⁷O, 772 for ¹¹⁵In, 107 for ⁷¹Ga and 122 for ⁶⁷Zn, in mb (Pyykkö, Mol. Phys. 116, 1328, 2018), the last good to 8%. The cores are frozen, so their polarisation is left out. The atoms described are any H, any hydroxyl's O, the nearest metal to any H on metal and, where electrons are trapped, the nearby metal or pair of metals whose spheres gain most s electrons in r²SCAN. Beside an H, those must also match the metals that hold the electrons in our DFT code. If that leaves no O or no metal, the most changed one is added, which is that within 4 Å whose 1s level the defect moves most, up or down. In, Ga and Zn count as bonded to O within 2.65, 2.35 and 2.5 Å, and to H within 2.45, 2.2 and 2.25, and H to O within 1.3.", "film's_making": "The film is modelled by 8 cubic, periodic and stoichiometric cells of 168 atoms, with no surface and no hydrogen of their own. A learned potential cooled each from a melt, at 10 K/ps from 1,900 to 700 K, at no pressure. r²SCAN relaxed the cells to zero pressure, though a cube keeps a shear stress of about 1 GPa, and aged them: it put a vacancy (neutral, and +2) or a proton at each O, or a hydride beside each metal atom, relaxed, undid that and relaxed again, and kept any form that was over 0.04 eV lower with no O–O or metal–metal bond. A wider search can still find lower ones. A sputtered or ALD film isn't made so, and its structure may differ.", "known_errors": "Against PySCF's r²SCAN with all electrons in 11 small molecules, the gradients at In, Ga and Zn were on average 10 to 12% too small with the usual potentials, and 2 to 4% with semicore ones, which free the next s and p shells. With either they were about 4% too small at O, and 3% too large at H. In four cells of amorphous InGaZnO₄, semicore potentials raised In's by 10%, Ga's by 9% and Zn's by 4%. No value here is corrected for that. In five defects' cells with the usual potentials, a cutoff of 600 eV or four k-points moved an element's in r²SCAN by under 1% on average. No larger cell was tried, and no second code has repeated a film.", "lab_check": "Against seven measured couplings of Zn, Ga and O in crystalline oxides and hydroxides, r²SCAN's median miss was 20%, which misses our bar of 15%, LAK's 20% and HSE06's 18%. r²SCAN's were 20 to 26% too small at three Ga, 43% at the one Zn, and up to 17% too large at three O. With semicore potentials, which we tried afterwards, its median miss was 18%. We found none at In or H, or in a film.", "series": "Quadrupole couplings: oxygen vacancies in amorphous InGaZnO₄", "cell": {"name": "cell 4, site 92", "atoms_with_no_defect": "In24 Ga24 Zn24 O96", "side_Å": 12.96, "film's_density_g/cm³": 5.84}, "charge": "+2", "metals_about_the_vacant_site_in_the_perfect_film": "In2GaZn", "atoms_within_4_Å_of_the_defect_or_described_below,_by_their_numbers_in_this_cell,_xyz_in_Å": "the vacant site: 0.00 0.00 0.00; O 84: 1.82 0.86 -0.83; In 10: -1.81 -0.22 1.33; O 92: -1.67 1.59 0.18; In 16: 0.29 2.31 -0.09; Zn 53: 2.43 -0.64 0.12; Ga 35: -0.76 -1.57 -2.30; O 126: -0.50 0.42 2.86; O 162: -0.98 -2.63 -0.87; O 110: 0.98 -1.10 -2.73; O 100: 1.95 -2.37 0.66; O 153: -1.75 -0.10 -2.63; Ga 45: 1.30 0.78 -2.78; O 131: 0.37 2.35 -2.25; O 148: 1.58 2.48 1.64; O 82: 2.76 -0.31 2.10; O 146: -3.48 -0.55 -0.06; In 20: 1.50 0.98 3.11; O 75: -1.81 -1.97 2.38; In 23: -3.00 1.28 -1.60; In 14: 1.01 -3.60 -0.63", "nuclei": [{"nucleus": "¹⁷O of atom 92", "is": "the most changed O within 4 Å", "neighbours_(and_how_many_O_each_metal_has)": "Zn at 2.06 Å (4 O), In at 2.11 Å (5 O), In at 2.15 Å (5 O), In at 2.24 Å (6 O)", "from_the_defect_Å": 2.32, "in_the_perfect_film": "Zn at 1.91 Å (4 O), In at 2.09 Å (5 O), In at 2.18 Å (6 O), In at 2.27 Å (6 O)", "moved_from_there_Å": 0.36, "in_the_perfect_film_in_r²SCAN": {"C_Q_MHz": 2.39, "η": 0.42}, "C_Q_MHz": {"r²SCAN": -2.03, "LAK": -1.87, "HSE06": -2.13}, "η": {"r²SCAN": 0.83, "LAK": 0.76, "HSE06": 0.9}}, {"nucleus": "¹¹⁵In of atom 10", "is": "the most changed metal within 4 Å", "neighbours": "O at 2.05, 2.11, 2.15, 2.17 and 2.20 Å; nearest metal Zn at 3.01 Å", "from_the_defect_Å": 2.26, "in_the_perfect_film": "O at 2.09, 2.14, 2.16, 2.20, 2.27 and 2.27 Å; nearest metal Zn at 3.08 Å", "moved_from_there_Å": 0.19, "in_the_perfect_film_in_r²SCAN": {"C_Q_MHz": -125, "η": 0.78}, "C_Q_MHz": {"r²SCAN": 323, "LAK": 317, "HSE06": 345}, "η": {"r²SCAN": 0.6, "LAK": 0.6, "HSE06": 0.6}}], "other_atoms_within_4_Å": {"columns": "the atom (and its neighbours), its distance from the defect in Å, C_Q in MHz in the perfect film in r²SCAN, the same here in r²SCAN, LAK and HSE06, and η here in r²SCAN", "rows": ["O 84 (InGaZn2, was GaZn3) 2.18 -1.62 2.69 2.47 2.87 0.39", "In 16 (5 O) 2.33 -172 92 91 97 0.83", "Zn 53 (4 O) 2.52 -30.4 -35.8 -36.1 -37.6 0.68", "Ga 35 (4 O) 2.89 -12.4 28.2 28.4 29.5 0.69", "O 126 (In3) 2.94 4.62 5.27 4.76 5.59 0.24", "O 162 (InGaZn) 2.94 5.40 4.13 3.89 4.26 0.15", "O 110 (InGa2) 3.10 4.82 4.27 4.03 4.45 0.74", "O 100 (InZn2) 3.14 5.44 5.28 4.81 5.50 0.68", "O 153 (In2Ga) 3.16 5.00 5.18 4.82 5.41 0.43", "Ga 45 (5 O) 3.17 -10.3 -14.9 -15.1 -15.4 0.42", "O 131 (In3Ga) 3.28 1.97 1.86 1.68 2.02 0.82", "O 148 (In2Zn2) 3.37 3.34 3.29 3.04 3.46 0.65", "O 82 (In2Zn2) 3.48 1.70 1.58 1.43 1.77 0.91", "O 146 (In2Ga2) 3.52 2.37 2.62 2.44 2.80 0.93", "In 20 (5 O) 3.59 292 265 261 278 0.56", "O 75 (In3) 3.59 5.36 5.36 4.98 5.55 0.56", "In 23 (6 O) 3.64 74 80 79 85 0.47", "In 14 (5 O) 3.79 252 271 268 288 0.30"]}, "run_times": ["r²SCAN ground state, with core levels and field gradients, in VASP, 2 runs (167 to 168 atoms): 925 to 1,881 s each on 16 vCPUs (AMD EPYC, Intel Xeon).", "LAK ground state, with core levels and field gradients, in VASP (167 atoms): 694 s on 16 vCPUs (Intel Xeon).", "HSE06 ground state, with core levels and field gradients, in VASP (167 atoms): 4,413 s on 16 vCPUs (AMD EPYC)."]}